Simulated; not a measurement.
{"formula": "NaH2ICl8", "space_group": "C2/m", "property": "relaxed structure and formation energy", "method": {"name": "r²SCAN+rVV10", "program": "dft", "known_error": "On molecular and organic crystals with hydrogen in our tests, none with a Hubbard U, it put 14 formation energies 0.1 eV per atom below their measured enthalpies, and made volumes 5% too small, on average. Its competing phases and elements may have used any of our builds. Put on one zero, their energies agreed within 0.13 meV per atom in nine of ten, but about one magnetic run in fifty ended in another state."}, "notes": ["A learned potential took the relaxation's first steps, and DFT finished it. No distortion of lower symmetry was looked for, except any that an order of spins or orbitals brings, so the crystal may be unstable against one.", "The values with spin–orbit coupling rest on a further run, with no atom moved. All the others leave it out.", "The hull is built from a list of measured and predicted phases of these elements, in the same method. Most of those were relaxed by a learned potential and then loosely by DFT, which in a few left the potential's cell as it was.", "A label such as Cl1 counts that element's sites, in the structure's order.", "Through its 6 Cl, Na shares edges with 2 I. Through its 6 Cl, I shares edges with 2 Na.", "The formation energy is relative to bcc Na, H₂ molecules, solid I₂ and Cl₂ molecules.", "Our list of phases has no other structure of this formula, so none was compared.", "The gap of a halide in r²SCAN+rVV10 is typically 25 to 35% too narrow, by our tests.", "With spin–orbit coupling a gap in r²SCAN+rVV10 is usually too narrow, so it needn't be nearer the real one than the gap without."], "caution": "Some of these results are doubtful; see the notes after them.", "structure": {"cell": {"a": 10.067, "b": 7.525, "c": 7.764, "beta": 91.74}, "sites": [["Na", "2a", 0, 0, 0], ["H", "4i", 0.2781, 0, 0.8128], ["I", "2c", 0, 0, 0.5], ["Cl", "4i", 0.2467, 0, 0.5101], ["Cl", "4i", 0.2825, 0, 0.9804], ["Cl", "8j", 0.0016, 0.2355, 0.7278]], "relaxed_in": "r²SCAN+rVV10", "before_relaxation": {"source": "a calculated one from the Alexandria database", "space_group": "P-1", "cell": {"a": 6.804, "b": 6.948, "c": 8.062, "alpha": 91.63, "beta": 95.86, "gamma": 92.83}, "sites": [["Na", "1a", 0, 0, 0], ["H", "2i", 0.262, 0.3219, 0.2317], ["I", "1b", 0, 0, 0.5], ["Cl", "2i", 0.1874, 0.8316, 0.292], ["Cl", "2i", 0.2175, 0.8676, 0.735], ["Cl", "2i", 0.2332, 0.2905, 0.5013], ["Cl", "2i", 0.272, 0.3301, 0.0703]]}}, "values": {"formation_energy_eV_per_atom": -0.708, "energy_above_hull_meV_per_atom": 14, "cohesive_energy_eV_per_atom": 2.19, "band_gap_eV": 2.6, "gap_is_direct": false, "least_direct_gap_eV": 2.73, "density_g_per_cm3": 2.46, "volume_Å3_per_atom": 24.49, "magnetic_order": "none", "formation_energy_with_spin_orbit_eV_per_atom": -0.703, "band_gap_with_spin_orbit_eV": 2.39, "least_direct_gap_with_spin_orbit_eV": 2.46, "dimensions_of_bonding": 1, "is_polar": false, "nearest_neighbours_Å": {"H–Cl": 1.3, "I–Cl": 2.48, "Na–Cl": 2.76}, "neighbours": {"Na": "6 Cl (4 at 2.76 and 2 at 2.85 Å) [NaCl₆ octahedron, angles 80 to 100°]", "H": "1 Cl at 1.30 Å, facing 1 Cl at 2.36 Å (Cl–H···Cl 174°)", "I": "6 Cl (2 at 2.48 and 4 at 2.50 Å) [ICl₆ octahedron]", "Cl1": "1 H at 2.36 Å (bonded to another atom) and 1 I at 2.48 Å", "Cl2": "1 H at 1.30 Å and 1 Na at 2.85 Å", "Cl3": "1 I at 2.50 Å and 1 Na at 2.76 Å"}, "lowest_mixture_of_other_formulas": [{"formula": "HCl", "space_group": "Cmc2_1", "share_of_atoms": 0.333, "formation_energy_eV_per_atom": -0.632, "structure_is_from": "the Materials Project"}, {"formula": "ICl3", "space_group": "P-1", "share_of_atoms": 0.333, "formation_energy_eV_per_atom": -0.355, "structure_is_from": "the Materials Project"}, {"formula": "Cl2", "space_group": "Cmce", "share_of_atoms": 0.167, "formation_energy_eV_per_atom": -0.207, "structure_is_from": "the Materials Project"}, {"formula": "NaCl", "space_group": "Fm-3m", "share_of_atoms": 0.167, "formation_energy_eV_per_atom": -2.147, "structure_is_from": "the Materials Project"}], "energy_above_that_mixture_meV_per_atom": 14}, "notes_on_the_results": {"notes": ["The crystal's relaxation moved far from the starting structure.", "The crystal's relaxation began in space group P-1 with 12 atoms in the primitive cell, and ended within 0.03 Å of the higher symmetry of space group C2/m.", "The strongest bonds, judged by their lengths, form chains, and the shortest contact between those is H–Cl at 3.09 Å. Between atoms other than H it is Cl–Cl at 3.60 Å.", "No moments survive from a start with parallel spins.", "The band gap is indirect, from a point near k = (0, 0.4, 0) to the zone-boundary point k = (1, 0, −0.5). The least direct gap lies at a point near k = (0.01, 0.43, 0). Here k is in the reciprocal axes of the conventional cell."]}, "run_times": {"relaxation_and_ground_state": ["The learned potential PET-MAD, first guess at the structure, which DFT may not use (12 atoms): 18 s on 4 vCPUs (Intel Xeon).", "r²SCAN+rVV10 single point (12 atoms, 36 k-points, spin-polarised): 7 s on 16 vCPUs (Intel Xeon).", "r²SCAN+rVV10 single point (12 atoms, 24 k-points): 10 s on 4 vCPUs (Intel Xeon).", "r²SCAN+rVV10 relaxation, 3 runs (12 atoms): from 5 s (36 k-points, 2 steps) to 13 s (36 k-points, 10 steps) on 16 vCPUs (Intel Xeon), summing to 30 s.", "r²SCAN+rVV10 single point with band energies, 3 runs (12 atoms, 36 k-points): from 5 s (bands at 30 k-points) to 18 s (bands at 155 k-points) on 16 vCPUs (Intel Xeon), summing to 33 s.", "r²SCAN+rVV10+SOC single point with band energies, 2 runs (12 atoms, 24 k-points): 9 s (bands at 13 k-points) and 15 s (with a search for the band edges over many further k-points) on 16 vCPUs (Intel Xeon).", "Together these used 27 vCPU-minutes."]}}